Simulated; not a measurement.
{"material": "amorphous Zn₆₁Sn₂₁In₁₈ oxide", "family": "amorphous oxide semiconductors", "design": {"base": "Zn", "second": "In", "second_percent": 18, "third": "Sn", "third_percent": 21, "fourth": null, "fourth_percent": 0}, "nominal_atomic_percent": {"In": 7.83, "O": 56.52, "Sn": 9.13, "Zn": 26.52}, "method": "One cell of this glass, which learned potentials quenched from the melt and DFT then relaxed. One cell's values scatter about the glass's. Springs kept the hot anions from pairing. So fast a quench leaves more disorder than a real glass has, and the composition may really crystallise or unmix. VASP then calculated the cells in r²SCAN+rVV10 at one k-point, without spin. A cell counts as relaxed if no force is over 0.15 eV/Å. A learned potential proposes how the ions follow a strain or a field, and directions in which it slides are pinned. That can leave one cell's modulus a fifth too high. The moduli are Voigt's averages, an upper bound. Neighbours are counted within 1.32 times the cation's usual distance to its three nearest anions, and their means are over the cations. The mean bond length averages each kind of bond's median. The formation energy is from the elements' crystals and molecules, whose runs had their own cutoff and k-meshes, with no correction. The electrons' responses are plain r²SCAN's. ε∞ is from our DFT code, by perturbation theory on a 3×3×3 mesh, with the cells as VASP had relaxed them. The ions' part of κ is VASP's, with Born charges from a finite field at one k-point. The spectrum is VASP's, of independent electrons on a 3×3×3 mesh, with the empty bands raised by HSE06's shift. Tauc's line is fitted where α is 30,000 to 200,000 per cm, and no gap is given where it ends well below the cells' lowest transitions. The index is at 633 nm, from our DFT code's ε∞, with that spectrum's dispersion.", "check_against_measurements": {"summary": "Against measurements on dense films and bulk glasses of oxides and oxynitrides, this method's mean error, and its root-mean-square error in a change, were: density 1% low and 5% (45 cases); Young's modulus 18% low and 21% (29 cases); index 1% high and 3% (34 cases); dielectric constant κ 3% low and 37% (76 cases); Tauc gap 13% low and 23% (31 cases, and 1 with no value). Over amorphous materials of all sorts, they were 1% high and 2% for 50 bond lengths, and 1% high and 13% for 53 coordination numbers. No formation energy or thermal conductivity was compared. Those cases had ε∞ from VASP's finite field at one k-point, so the index and κ with our DFT code's ε∞ haven't been compared with measurements.", "properties": {"density": {"bar": "met", "least_change_taken_as_resolved": "12%"}, "Young's modulus": {"bar": "missed, with an error in a change of 21% (23% among films), against a bar of 11% and 64% for predicting no change", "least_change_taken_as_resolved": "26%"}, "refractive index": {"bar": "missed, with an error in a change of 4.1% among films, against a bar of 3.5% and 19% for predicting no change", "least_change_taken_as_resolved": "7%"}, "dielectric constant κ": {"bar": "missed, with an error in a change of 37% (45% among films), against a bar of 15% and 90% for predicting no change", "least_change_taken_as_resolved": "57%"}, "mean bond length": {"bar": "missed, with an error in a change of 2.7% among films, against a bar of 2% and 22% for predicting no change", "least_change_taken_as_resolved": "4%"}, "mean coordination number": {"bar": "missed, with an error in a change of 13% (15% among films), against a bar of 10% and 69% for predicting no change", "least_change_taken_as_resolved": "17%"}}}, "atoms_in_the_cell": {"In": 8, "O": 56, "Sn": 9, "Zn": 26}, "density_g_per_cm3": 6.324, "youngs_modulus_gpa": 120.359, "mean_coordination": 4.907, "mean_bond_length_angstrom": 2.058, "formation_energy_ev_per_atom": -1.676, "static_dielectric_constant": 14.752, "refractive_index": 2.185, "bulk_modulus_gpa": 119.009, "shear_modulus_gpa": 45.199, "electronic_dielectric_constant": 4.462, "hse06_gap_between_levels_at_gamma_ev": 2.243, "failures": [], "structure_from_the_learned_potential": {"cubic_cell_side_angstrom": 10.666, "positions_angstrom": {"In": [[5.263, 7.355, 9.69], [8.009, 4.794, 3.199], [2.344, 6.742, 7.359], [8.094, 9.878, 9.377], [2.378, 1.774, 8.352], [3.536, 1.168, 5.322], [10.467, 4.584, 0.603], [8.004, 2.52, 8.412]], "O": [[3.213, 2.978, 4.443], [5.388, 1.477, 4.034], [8.205, 0.909, 2.839], [9.031, 0.614, 0.226], [1.271, 3.006, 6.707], [5.673, 7.372, 5.399], [4.072, 0.654, 9.316], [8.775, 3.393, 4.544], [2.949, 3.664, 9.107], [5.76, 9.286, 3.375], [0.412, 0.692, 2.409], [7.939, 3.44, 10.306], [10.118, 2.201, 8.499], [7.583, 9.338, 5.395], [1.718, 5.661, 0.886], [1.048, 2.93, 0.401], [8.81, 6.471, 4.371], [6.53, 3.634, 2.003], [6.941, 0.92, 9.175], [6.866, 6.539, 2.506], [8.534, 7.132, 7.459], [2.815, 10.168, 4.217], [4.03, 5.168, 3.272], [4.877, 10.314, 6.09], [9.312, 3.24, 1.945], [1.081, 5.88, 3.906], [4.2, 2.152, 7.146], [4.199, 6.266, 8.239], [6.121, 4.278, 4.678], [1.012, 8.235, 1.997], [6.148, 1.024, 1.013], [3.389, 10.525, 1.395], [10.064, 5.328, 9.35], [4.707, 5.515, 0.317], [3.333, 5.044, 6.171], [10.601, 8.38, 5.05], [0.811, 3.11, 3.674], [9.566, 9.959, 7.819], [2.829, 8.084, 5.909], [9.43, 6.076, 1.72], [1.171, 7.837, 8.812], [6.288, 8.549, 0.534], [6.225, 9.112, 8.343], [9.15, 8.369, 10.335], [8.803, 8.585, 2.51], [1.389, 0.319, 9.624], [3.639, 2.846, 1.591], [0.685, 5.597, 6.599], [3.777, 7.737, 2.895], [9.996, 0.742, 5.188], [7.177, 6.272, 10.048], [1.748, 0.229, 6.861], [3.511, 8.217, 10.521], [8.572, 4.155, 7.202], [6.946, 1.588, 6.655], [6.142, 4.047, 8.463]], "Sn": [[4.882, 3.309, 3.243], [10.342, 7.31, 3.251], [4.291, 8.716, 4.684], [7.937, 7.397, 0.963], [7.808, 2.111, 1.115], [1.655, 4.253, 5.12], [4.326, 4.226, 7.794], [5.497, 0.475, 7.875], [9.826, 1.975, 3.624]], "Zn": [[3.054, 4.345, 0.276], [6.251, 0.289, 2.718], [4.848, 5.695, 5.031], [4.651, 9.0, 1.571], [6.707, 0.366, 5.185], [6.3, 4.497, 10.569], [9.745, 6.556, 6.054], [6.922, 8.107, 6.809], [0.737, 9.723, 8.299], [1.47, 9.452, 5.504], [10.561, 4.133, 7.832], [7.289, 7.986, 3.949], [1.74, 7.438, 0.129], [9.517, 10.241, 1.842], [10.658, 1.513, 10.307], [5.029, 6.305, 2.052], [4.36, 1.373, 0.532], [7.995, 5.475, 8.474], [9.361, 9.7, 5.888], [7.359, 3.362, 5.824], [2.441, 6.318, 2.637], [1.861, 9.969, 2.476], [9.939, 7.247, 8.939], [1.757, 2.356, 2.132], [0.001, 1.441, 6.781], [2.905, 9.976, 10.214]]}}, "structure_relaxed_by_dft": {"cubic_cell_side_angstrom": 10.637, "positions_angstrom": {"In": [[5.263, 7.351, 9.657], [7.99, 4.785, 3.186], [2.348, 6.725, 7.356], [8.038, 9.829, 9.387], [2.358, 1.798, 8.355], [3.501, 1.168, 5.328], [10.432, 4.564, 0.589], [7.999, 2.496, 8.388]], "O": [[3.207, 2.965, 4.431], [5.375, 1.47, 4.018], [8.177, 0.906, 2.841], [8.991, 0.599, 0.227], [1.288, 3.0, 6.686], [5.66, 7.36, 5.384], [4.049, 0.662, 9.286], [8.755, 3.378, 4.524], [2.946, 3.688, 9.072], [5.739, 9.254, 3.366], [0.411, 0.695, 2.382], [7.956, 3.436, 10.273], [10.112, 2.183, 8.478], [7.551, 9.322, 5.389], [1.696, 5.653, 0.874], [1.064, 2.923, 0.372], [8.775, 6.446, 4.372], [6.513, 3.629, 1.977], [6.915, 0.916, 9.157], [6.84, 6.519, 2.498], [8.492, 7.102, 7.453], [2.796, 10.146, 4.207], [4.006, 5.15, 3.256], [4.853, 10.29, 6.079], [9.3, 3.221, 1.934], [1.078, 5.868, 3.889], [4.202, 2.164, 7.135], [4.22, 6.259, 8.202], [6.113, 4.276, 4.654], [0.997, 8.219, 1.983], [6.131, 1.023, 0.996], [3.387, 10.506, 1.391], [10.045, 5.328, 9.318], [4.695, 5.522, 0.308], [3.336, 5.035, 6.147], [10.566, 8.35, 5.042], [0.819, 3.102, 3.659], [9.509, 9.901, 7.824], [2.82, 8.075, 5.914], [9.403, 6.048, 1.724], [1.176, 7.832, 8.791], [6.306, 8.569, 0.523], [6.179, 9.075, 8.334], [9.152, 8.354, 10.335], [8.774, 8.557, 2.523], [1.386, 0.318, 9.607], [3.637, 2.852, 1.578], [0.692, 5.591, 6.587], [3.759, 7.721, 2.891], [9.983, 0.725, 5.17], [7.162, 6.263, 10.037], [1.749, 0.243, 6.851], [3.51, 8.185, 10.5], [8.57, 4.138, 7.18], [6.94, 1.585, 6.643], [6.143, 4.035, 8.468]], "Sn": [[4.87, 3.295, 3.235], [10.312, 7.287, 3.254], [4.272, 8.704, 4.679], [7.924, 7.379, 0.972], [7.788, 2.104, 1.11], [1.664, 4.25, 5.1], [4.337, 4.218, 7.76], [5.478, 0.481, 7.85], [9.81, 1.964, 3.608]], "Zn": [[3.05, 4.355, 0.272], [6.235, 0.271, 2.694], [4.838, 5.695, 4.999], [4.643, 8.983, 1.558], [6.702, 0.385, 5.151], [6.293, 4.485, 10.56], [9.698, 6.506, 6.056], [6.897, 8.084, 6.8], [0.718, 9.709, 8.283], [1.45, 9.431, 5.497], [10.558, 4.123, 7.819], [7.264, 7.958, 3.953], [1.712, 7.438, 0.128], [9.491, 10.193, 1.838], [10.623, 1.489, 10.308], [5.005, 6.3, 2.045], [4.346, 1.385, 0.515], [7.972, 5.442, 8.471], [9.328, 9.663, 5.89], [7.342, 3.363, 5.811], [2.428, 6.31, 2.609], [1.856, 9.947, 2.466], [9.908, 7.249, 8.907], [1.766, 2.355, 2.109], [0.007, 1.45, 6.753], [2.901, 9.94, 10.179]]}}, "run_times": ["r²SCAN response to a field in our DFT code, 4 runs (99 to 101 atoms): 27 to 36 s each on one H100."]}